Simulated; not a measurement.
{"molecule": "InMe2(CH2SiMe3)", "what": "The cross section and rate for the ionisation of dimethyl(trimethylsilylmethyl)indium by electrons, with its polarisability, in the gas", "formula": "C6H17InSi", "ligands": {"Me": "methyl", "CH2SiMe3": "trimethylsilylmethyl"}, "about": "Each species is calculated as one molecule in vacuum, in its lowest form found. Molecules are chosen to fill series, and some have never been made.", "series": ["The ions of MMe2(CH2SiMe3), in the gas", "The ions of InMe2X, in the gas"], "method": {"structure": "The lowest form found of the neutral, a singlet, from starts that the learned potential OrbMol-v2 proposed. It was relaxed in ωB97X-D3(BJ), in PySCF.", "cross_section": "The binary-encounter-Bethe (BEB) model of Kim and Rudd (Phys. Rev. A 50, 3954), a formula with no fitted constant, on the binding and kinetic energies of Hartree–Fock orbitals from PySCF 2.15.1. Those are in def2-TZVP. The level with the largest share (99%) of the orbital that ωB97X-D3(BJ)'s ion lacks is moved to ωB97M-V's vertical ionisation energy, as is any that lies above that, and the others keep Hartree–Fock's energies, which are often too deep. The rates depend strongly on those levels, so they're rougher than the peak. It's the total over all the ions that a collision gives, but leaves out excitation followed by autoionisation. Orbitals of like energies are listed together. Atoms beyond Ne have that basis uncontracted, and SBKJC core potentials, after Huo and Kim (Chem. Phys. Lett. 319, 576). Ionisation from those cores is left out.", "on_G₀W₀'s_levels": "The same sum, on ωB97X-D3(BJ)'s orbitals in that basis, with their binding energies from PySCF's G₀W₀ (density-fitted, by analytic continuation), and with no level moved. Each estimates a band of the photoelectron spectrum, without spin–orbit coupling, though beyond about 20 eV a real band often breaks up into satellites. Levels that DFT puts deeper than 40 eV only keep DFT's energies, and are marked so. A level's make-up is Löwdin's, in the free atoms' orbitals.", "dipole_and_polarisability": "ωB97M-V without its VV10 term, in PySCF, with all electrons in x2c-TZVPPall and diffuse functions. The polarisability is the electronic part alone, from the dipole in small static fields."}, "checks_against_measurements": ["On 13 measured peak cross sections of main-group molecules (etchants, CO2 and halides of Si, Ga, Ge and Sn), BEB on Hartree–Fock's levels is off by a mean of 1.54 Å² (20.6%), and it misses the limits that were set beforehand (20% in values, 50% in their differences, and 85% of those with the right sign). Its mean signed error is -9.8%, and its largest is 3.71 Å². Its differences between related molecules are 38% off, and 10 of the 11 that are clearly not zero have the right sign. On those 13, BEB on G₀W₀'s levels is off by 22.7%, and misses the limits too. On 7 more (alcohols, oxides of nitrogen and C2H2), which are too few to judge, the two are off by 12.5% and 20.6%, or 16.1% and 19.5% with a rough value for SiMe4.", "The rates, and the cross sections away from the peak, aren't checked.", "On 240 measured photoelectron bands up to 20 eV, of 50 small closed-shell molecules with no metal (matched in order), G₀W₀ is off by a mean of 0.24 eV (1.6%) and at most 1.0 eV, which passes the limit of 3% that was set beforehand. On 58 measured first bands of closed shells, many with heavy atoms, G₀W₀ is off by a mean of 0.15 eV (1.3%) and at most 0.5 eV, which passes the limit of 3% that was set beforehand. Radicals' aren't checked.", "On 16 measured polarisabilities (of hydrides, halides, three metallocenes and OsO4), ωB97M-V is off by a mean of 0.31 Å³ (3.6%), which passes the limit of 6% that was set beforehand, as do its trends. It had no case like this one, so this counts as unchecked."], "vertical_ionisation_energy_eV": {"ωB97M-V": 8.57, "PBE0-D3(BJ)": 8.29, "r²SCAN-D4": 8.11, "B2GP-PLYP-D3(BJ)": 8.47}, "Hartree–Fock_orbitals_[binding_eV,kinetic_eV,electrons]": [[9.3, 31.6, 2, "moved to the ionisation energy"], [9.7, 31.6, 2], [11.5, 28.9, 4], [12.0, 28.0, 2], [13.4, 25.5, 2], [14.3, 26.0, 10], [14.6, 25.2, 4], [15.1, 23.9, 4], [15.5, 23.0, 4], [16.9, 20.9, 2], [24.0, 41.2, 4], [24.5, 39.3, 2], [25.0, 32.9, 4], [26.4, 33.6, 2], [27.3, 117.0, 8], [27.4, 107.6, 2], [96.6, 89.6, 6], [143.8, 59.7, 2], [304.6, 435.9, 12]], "BEB_cross_section_Å²": {"10 eV": 0.319, "12 eV": 1.09, "15 eV": 3.21, "20 eV": 9.01, "30 eV": 16.9, "50 eV": 23.4, "70 eV": 24.7, "100 eV": 23.9, "200 eV": 18.9, "500 eV": 11.1, "1000 eV": 6.73}, "its_peak": {"eV": 72, "Å²": 24.7}, "BEB_rate_coefficient_for_Maxwellian_electrons_m³_per_s": {"kT = 2 eV": {"value": 6.5e-16, "with_the_methods'_highest_and_lowest_ionisation_energies": [6.5e-16, 7.6e-16]}, "kT = 3 eV": {"value": 5e-15, "with_the_methods'_highest_and_lowest_ionisation_energies": [5e-15, 5.5e-15]}, "kT = 5 eV": {"value": 3.2e-14, "with_the_methods'_highest_and_lowest_ionisation_energies": [3.2e-14, 3.4e-14]}, "kT = 10 eV": {"value": 1.7e-13, "with_the_methods'_highest_and_lowest_ionisation_energies": [1.7e-13, 1.7e-13]}}, "on_G₀W₀'s_levels": {"G₀W₀_levels_[binding_eV,kinetic_eV,electrons,make-up]": [[8.7, 32.9, 2, "79% C 2p"], [9.2, 33.0, 2, "77% C 2p"], [10.7, 29.6, 4, "69% C 2p"], [11.1, 28.9, 2, "66% C 2p"], [12.7, 26.7, 2, "57% C 2p, 22% In 5s"], [13.5, 26.7, 10, "58% C 2p, 39% H 1s"], [13.7, 25.6, 4, "60% C 2p, 36% H 1s"], [14.2, 24.2, 4, "60% C 2p, 34% H 1s"], [14.5, 23.2, 4, "58% C 2p, 32% H 1s"], [15.4, 21.5, 2, "59% C 2p, 21% Si 3s"], [20.7, 44.6, 2, "44% C 2s, 28% H 1s"], [21.3, 45.1, 4, "44% C 2s, 34% H 1s"], [22.0, 33.9, 4, "51% C 2s, 37% H 1s"], [23.1, 56.3, 2, "33% C 2s, 30% In 4d"], [23.6, 86.6, 2, "65% In 4d"], [23.6, 120.5, 2, "99% In 4d"], [23.7, 108.9, 6, "88% In 4d"], [84.4, 89.9, 6, "100% In 4p", "DFT's"], [127.5, 60.5, 2, "98% In 4s", "DFT's"], [278.8, 435.5, 12, "99% C 1s", "DFT's"]], "BEB_cross_section_Å²": {"10 eV": 0.355, "12 eV": 1.44, "15 eV": 4.42, "20 eV": 10.9, "30 eV": 19.8, "50 eV": 26.6, "70 eV": 27.7, "100 eV": 26.6, "200 eV": 20.8, "500 eV": 12.2, "1000 eV": 7.38}, "its_peak": {"eV": 70, "Å²": 27.7}, "BEB_rate_coefficient_for_Maxwellian_electrons_m³_per_s": {"kT = 2 eV": 8.1e-16, "kT = 3 eV": 6.3e-15, "kT = 5 eV": 4e-14, "kT = 10 eV": 2e-13}, "agreement": "Its first level, at 8.74 eV, is 2% above ωB97M-V's vertical ionisation energy without its spin–orbit shift. Its peak is 12% above that on Hartree–Fock's levels, and its rate at kT = 3 eV is 25% above theirs."}, "in_ωB97M-V": {"dipole_moment_D": 0.26, "mean_polarisability_Å³": 20.6}, "atoms_in_ωB97X-D3(BJ)_Å": "In 0.000 0.000 0.000; C -1.495 -1.020 1.166; H -1.574 -2.065 0.824; H -1.236 -1.036 2.235; H -2.487 -0.557 1.047; C -0.458 0.888 -1.905; H -0.204 1.960 -1.901; H -1.519 0.781 -2.174; H 0.149 0.411 -2.692; C 2.003 -2.756 1.858; Si 2.639 -1.682 0.458; C 4.507 -1.812 0.363; C 1.914 -2.338 -1.159; C 2.035 0.058 0.694; H 2.286 -3.811 1.712; H 0.904 -2.708 1.929; H 2.416 -2.427 2.825; H 4.971 -1.438 1.290; H 4.902 -1.215 -0.474; H 4.831 -2.856 0.219; H 0.814 -2.445 -1.110; H 2.309 -3.337 -1.402; H 2.148 -1.670 -2.004; H 2.609 0.773 0.084; H 2.102 0.358 1.751", "run_times": ["ωB97X-D3(BJ) relaxations of a neutral species, with its vibrations, and its single points in four functionals and with spin–orbit coupling, and its ions at that structure, its Hartree–Fock orbitals and its dipole in small fields, in PySCF (25 atoms): 1,642 s on 8 vCPUs (AMD EPYC).", "ωB97X-D3(BJ) single points of a neutral and its cation, with the neutral's Hartree–Fock orbitals and G0W0 levels, in PySCF (25 atoms): 367 s on 8 vCPUs (AMD EPYC)."]}